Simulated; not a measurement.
{"formula": "Ca3In2P4", "space_group": "Pnnm", "property": "lattice thermal conductivity", "of": {"temperature_K": 600}, "method": {"name": "the phonons' Boltzmann equation with three-phonon, four-phonon and isotope scattering, and wave-like tunnelling between branches, on forces from r²SCAN", "program": "The DFT code, phono3py 4.13 and FourPhonon 1.3, with our own scripts for the force constants", "known_error": "In our test of r²SCAN near 300 K on 7 crystals with such strongly damped phonons, it was typically a factor of 1.4 from the measured value, and mostly too low."}, "notes": ["The crystal is taken as perfectly ordered, and any mixing of its elements on one kind of site, as in a solid solution, would usually lower the conductivity, and greatly if their masses differ widely.", "The conductivity is a mean over directions, for the perfect lattice as it is at 0 K, whether or not that survives to this temperature.", "The force constants were fitted to the forces in 78 randomly displaced supercells, with Born charges found by perturbation theory with r²SCAN.", "The strongest bonds set the cubic forces' share, which says little of a loosely held atom.", "The carriers' medians are weighted by the heat that each mode carries, and that of the free path needn't be the product of the other two. These medians follow whichever modes still carry the heat, so more scattering can raise them.", "Branches are counted from the lowest at each wavevector.", "The phonons' mesh has 405 wavevectors, and a listed mode's share of the heat is that of all its equivalent wavevectors together. The modes nearest Γ also stand for the longer waves that the mesh misses, so their shares, and those of the lowest frequencies, depend on the mesh. The four-phonon rates are sampled at random, so the lifetime and share of a mode that is scattered mostly that way can be far off.", "Tunnelling between branches is in the conductivity, and is left out of the shares of the heat and of the medians.", "An element's sites are numbered in the order in which the structure lists them.", "Wavevectors q are in the reciprocal axes of the conventional cell.", "The remaining notes are on the crystal's structure and ground state.", "The gap in r²SCAN is typically 20 to 30% too narrow, by our tests."], "caution": "Some of these results are doubtful; see the notes after them.", "values": {"conductivity_W_per_m_K": 0.93, "conductivity_by_axis_W_per_m_K": {"a": 0.75, "b": 0.73, "c": 1.3}, "isotopically_pure_conductivity_W_per_m_K": 0.93, "conductivity_in_100_nm_grains_W_per_m_K": 0.79, "conductivity_by_axis_within_one_100_nm_grain_W_per_m_K": {"a": 0.59, "b": 0.64, "c": 1.1}, "frequency_below_which_heat_is_carried_in_100_nm_grains_cm-1": {"50%": 51, "90%": 218}, "percent_of_heat_by_the_lowest_three_branches_in_100_nm_grains": 51, "lattice_thermal_diffusivity_mm2_per_s": 0.55, "isochoric_heat_capacity_MJ_per_m3_K": 1.69, "heat_carriers": {"median_free_path_nm": 12, "median_speed_km_per_s": 2.8, "median_lifetime_ps": 3.8, "percent_of_heat_capacity_that_carries_half_the_heat": 0.38}, "frequency_below_which_heat_is_carried_cm-1": {"50%": 44, "90%": 202}, "percent_of_heat_by_frequency_cm-1": {"0 to 50": 57, "50 to 100": 21, "100 to 150": 6, "150 to 200": 6, "200 to 250": 4, "250 to 300": 4, "over 300": 2}, "percent_of_heat_by_branch": {"1": 23, "2": 26, "3": 10, "4": 6, "5": 9, "6": 1, "7 to 54": 26}, "modes_that_carry_the_most_heat": [{"branch": 2, "at": "q = (1/9, 0, 0)", "equivalent_wavevectors": 2, "frequency_cm-1": 19, "speed_km_per_s": 3.3, "lifetime_ps": 49, "percent_of_heat": 6.1}, {"branch": 1, "at": "q = (0, 0, 1/15)", "equivalent_wavevectors": 2, "frequency_cm-1": 18, "speed_km_per_s": 3.3, "lifetime_ps": 50, "percent_of_heat": 5.7}, {"branch": 5, "at": "q = (0, 1/3, 1/15)", "equivalent_wavevectors": 4, "frequency_cm-1": 49, "speed_km_per_s": 5.1, "lifetime_ps": 5.3, "percent_of_heat": 3.3}, {"branch": 3, "at": "q = (1/9, 0, 1/15)", "equivalent_wavevectors": 4, "frequency_cm-1": 41, "speed_km_per_s": 5.2, "lifetime_ps": 6.0, "percent_of_heat": 3.1}, {"branch": 5, "at": "q = (1/9, 1/3, 1/15)", "equivalent_wavevectors": 8, "frequency_cm-1": 55, "speed_km_per_s": 4.6, "lifetime_ps": 3.2, "percent_of_heat": 2.7}, {"branch": 2, "at": "q = (0, 0, 1/15)", "equivalent_wavevectors": 2, "frequency_cm-1": 19, "speed_km_per_s": 3.5, "lifetime_ps": 19, "percent_of_heat": 2.4}, {"branch": 2, "at": "q = (1/9, 0, 1/15)", "equivalent_wavevectors": 4, "frequency_cm-1": 24, "speed_km_per_s": 3.2, "lifetime_ps": 12, "percent_of_heat": 2.3}, {"branch": 1, "at": "q = (1/9, 0, 0)", "equivalent_wavevectors": 2, "frequency_cm-1": 16, "speed_km_per_s": 2.7, "lifetime_ps": 26, "percent_of_heat": 2.2}], "heat_capacity_weighted_anharmonic_linewidth_percent_of_frequency": 7.2, "that_linewidth_without_four_phonon_scattering_percent": 4.5, "cubic_forces_at_classical_thermal_displacements_percent_of_harmonic": 26, "four_phonon_percent_of_heat_carrying_phonons_scattering": 23, "tunnelling_percent_of_conductivity": 25}, "structure": {"cell": {"a": 6.523, "b": 15.802, "c": 4.188}, "sites": [["Ca", "2a", 0, 0, 0], ["Ca", "4g", 0.2711, 0.1953, 0], ["In", "4g", 0.1374, 0.4116, 0], ["P", "4g", 0.2363, 0.8283, 0], ["P", "4g", 0.2528, 0.569, 0]], "relaxed_in": "r²SCAN", "starting_structure": "a calculated one from the Alexandria database"}, "ground_state": {"method": "r²SCAN", "program": "dft", "energy_above_hull_meV_per_atom": 0, "magnetic_order": "none"}, "notes_on_the_results": {"notes": ["The conductivity would be 31% higher without four-phonon scattering, and unchanged in the relaxation-time approximation.", "Our own correction for the longest sound waves, which phono3py's mesh samples poorly, gives 13% of the conductivity.", "The grains' walls are taken to scatter every phonon. The conductivity in grains includes 0.23 W/(m K) of tunnelling, which was calculated again with the walls' scattering added to the modes' widths. The values by axis within one grain include tunnelling.", "Tunnelling isn't calculated again for the mean values without four-phonon scattering and with one isotope of each element, but is held at 0.23 W/(m K).", "By the fitted force constants, the lowest optical mode at Γ is 43 cm⁻¹, moving the atoms mostly along a, with 62% of its kinetic energy on In, 26% on P (15% on P2 and 11% on P1) and 12% on Ca (12% on Ca1); and the lowest mode of the waves that double the cell, at q = (0, 1/2, 0), is 28 cm⁻¹, moving the atoms mostly along a, with 52% of its kinetic energy on In, 25% on P (13% on P2 and 12% on P1) and 23% on Ca (14% on Ca2). Under 40 cm⁻¹ the fit can be off by tens of cm⁻¹, and can hide a weak instability. A mode can be low because its atoms are heavy, so these shares needn't show which atom is held most loosely.", "At 600 K its phonons are strongly damped. Heat then also shifts their frequencies, which is left out, and can change the value by a third or more.", "A separate calculation of its harmonic spectrum, by frozen waves, found no imaginary mode at its own wavevectors.", "The remaining notes are on the crystal's structure and ground state.", "Learned potentials relaxed some other structures of this formula and put them higher, and DFT didn't calculate them, so one may still be lower."]}, "run_times": {"this_property": ["Drawing of randomly displaced supercells: 1 s on 4 vCPUs (AMD EPYC).", "r²SCAN single point, 82 runs: from 7 s (54 atoms, 6 k-points) to 55 s (90 atoms, 12 k-points) on 16 vCPUs (AMD EPYC), summing to 22 min.", "r²SCAN DFPT permittivity and Born charges with their ground state (18 atoms, 48 k-points, 231-point k-mesh for the density and further k-points of its own for the field's response): 2.5 min on 16 vCPUs (AMD EPYC).", "phono3py and FourPhonon, phonon Boltzmann transport with three-phonon scattering and randomly sampled four-phonon processes, after a fit of force constants to given forces (18 atoms, 405 three-phonon q-points): 6.0 min on 16 vCPUs (Intel Xeon).", "Together these used 8.2 vCPU-hours."]}}